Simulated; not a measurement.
{"formula": "BaPtSn2Si", "space_group": "I4mm", "property": "electric field gradients and quadrupole couplings", "method": {"name": "r²SCAN", "program": "dft", "known_error": "These runs use's own PAW data, which differ from the ground state's."}, "notes": ["The gradients are for atoms at rest. Vzz is the tensor's principal value of largest size. A coupling is the size of eQVzz/h, for the isotope's tabulated quadrupole moment Q (Stone, IAEA, INDC(NDS)-0833, 2021).", "Spin–orbit coupling is left out, which can move the gradients at and beside Pt and Sn. In our tests it moved some heavy elements' by next to nothing, and Bi's in Bi₂Se₃ by over half.", "We haven't compared a gradient at Pt with measurement, so the known error doesn't cover it."], "caution": "Some of these results are doubtful; see the notes after them.", "structure": {"cell": {"a": 4.768, "c": 10.749}, "sites": [["Ba", "2a", 0, 0, 0], ["Pt", "2a", 0, 0, 0.3657], ["Sn", "4b", 0, 0.5, 0.2426], ["Si", "2a", 0, 0, 0.5855]], "relaxed_in": "r²SCAN", "starting_structure": "a calculated one from the Open Quantum Materials Database"}, "values": {"sites": {"Ba": {"Vzz_1e21_V_per_m2": 5.35, "asymmetry": 0.0, "isotope": "137Ba", "quadrupole_coupling_size_MHz": 30.5, "highest_NQR_line_MHz": 15.3}, "Pt": {"Vzz_1e21_V_per_m2": -11.4, "asymmetry": 0.0, "Vzz_axis": "along c (towards a neighbouring Si)"}, "Sn": {"Vzz_1e21_V_per_m2": 18.8, "asymmetry": 0.41}, "Si": {"Vzz_1e21_V_per_m2": -3.73, "asymmetry": 0.0}}}, "ground_state": {"method": "r²SCAN", "program": "dft", "energy_above_hull_meV_per_atom": 48, "magnetic_order": "none"}, "notes_on_the_results": {"notes": ["By Löwdin's projections in the DFT code, Pt's d orbitals hold 9.03 electrons, and dxy + dx²−y² − (dxz + dyz)/2 − dz² is +0.01, with z along the axis of Vzz. These counts move charge from anions to cations, so they compare only between sites with like neighbours, and to about 0.03 electron. A positive imbalance makes Vzz more positive, but uneven p orbitals, which aren't counted, often outweigh it.", "The gradient at Pt is what is left of large parts that cancel.", "At Ba, Sn and Si, a coarser mesh of k-points may change the gradient by up to a quarter, or by 0.04 × 10²¹ V/m² where it is small."]}, "run_times": {"this_property": ["r²SCAN single point with electric field gradients (5 atoms, 3,456 k-points): 53 s on 4 vCPUs (Intel Xeon).", "r²SCAN single point with electric field gradients on a coarser k-mesh as a check (5 atoms, 1,600 k-points): 46 s on 4 vCPUs (Intel Xeon).", "r²SCAN single point (5 atoms, 864 k-points): 19 s on 4 vCPUs (AMD EPYC).", "Together these used 7.9 vCPU-minutes."]}}